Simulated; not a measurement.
{"formula": "AgCd2GaS4", "space_group": "I-42m", "property": "surface energy and band edges", "of": {"face": "(0 0 1)", "termination": "half a plane of Cd, with 2 S at 1.47 Å beneath it as cut"}, "method": {"name": "r²SCAN on a slab, with HSE06 for the band edges that are marked so", "program": "dft", "known_error": "In our tests on ten faces, ionisation energies were on average 0.4 eV off in HSE06 and 0.8 in r²SCAN, and up to 1.1 and 1.7 too low (MgO), and seven faces' affinities 0.3 and 0.4 eV off on average, and up to 0.9 and 1.2; the surface energy is untested."}, "notes": ["The cut leaves half of one plane on each side, and a face that ends in a whole plane can have very different values.", "The cut breaks 11.8 Cd–S (2.54 Å) bonds per nm², for the two new faces together.", "The slab is bare and stoichiometric. A learned potential (PET-OMat) chose its cut and starting positions, from which r²SCAN relaxed it, with its middle held. A reconstruction may have been missed.", "The remaining notes are on the crystal's structure and ground state.", "r²SCAN puts Cu's and Ag's filled d levels too high, so such a compound's gap is typically 0.6 to 1.1 eV too narrow, and can close."], "caution": "Some of these results are doubtful; see the notes after them.", "structure": {"cell": {"a": 5.829, "c": 11.036}, "sites": [["Ag", "2a", 0, 0, 0], ["Cd", "4d", 0, 0.5, 0.25], ["Ga", "2b", 0, 0, 0.5], ["S", "8i", 0.2292, 0.2292, 0.3834]], "relaxed_in": "r²SCAN", "starting_structure": "a calculated one from the Alexandria database", "slab": {"atoms": 32, "thickness_A": 22.1, "surface_cell": {"a": 5.83, "b": 5.83, "gamma": 90.0}}}, "values": {"surface_energy_J_per_m2": 0.57, "ionisation_energy_eV": 5.6, "electron_affinity_eV": 4.15, "ionisation_energy_hse06_eV": 6.03, "electron_affinity_hse06_eV": 3.93, "gap_at_face_eV": 1.45, "tensile_surface_stress_averaged_over_directions_N_per_m": 0.0, "outer_atoms_move_out_from_slab_middle_A": {"Cd": -1.24}}, "ground_state": {"method": "r²SCAN", "program": "dft", "energy_above_hull_meV_per_atom": 1, "magnetic_order": "none"}, "notes_on_the_results": {"notes": ["Relaxing moves Cd atoms by up to 1.2 Å, so the values are of a face that has rearranged, and may no longer end as it was cut."]}, "run_times": {"this_property": ["The learned potential PET-OMat, first guess at the structure, which DFT may not use (8 atoms): 10 s on 4 vCPUs (AMD EPYC).", "The learned potential PET-OMat, screening and relaxations of candidate slabs, 3 runs (at most 128 atoms): from 37 s (1 face) to 3.7 min (13 faces) on 16 vCPUs, summing to 5.7 min.", "r²SCAN single point, 4 runs (cell with vacuum): from 14 s (40 atoms, 9 k-points) to 48 s (64 atoms, 8 k-points) on 16 vCPUs (AMD EPYC), summing to 1.8 min.", "r²SCAN single point, 9 runs: from 11 s (8 atoms, 54 k-points) to 58 s (32 atoms, 16 k-points, cell with vacuum) on 4 vCPUs (AMD EPYC), summing to 4.1 min.", "r²SCAN relaxation in a fixed cell, 6 runs (cell with vacuum): from 12 s (24 atoms, 9 k-points, 5 steps) to 58 s (64 atoms, 6 k-points, 5 steps) on 16 vCPUs (AMD EPYC), summing to 2.6 min.", "r²SCAN single point with band energies, 3 runs (cell with vacuum): from 38 s (40 atoms, 9 k-points, bands at 13 k-points) to 2.1 min (64 atoms, 8 k-points, bands at 18 k-points) on 16 vCPUs (AMD EPYC), summing to 3.4 min.", "r²SCAN single point with band energies (8 atoms, 75 k-points, bands at 1 k-point): 10 s on 4 vCPUs (AMD EPYC).", "HSE06 single point with band energies (8 atoms, 75 k-points, bands at 2 k-points): 23 s on 16 vCPUs (AMD EPYC).", "HSE06 single point, 3 runs (cell with vacuum): from 24 s (24 atoms, 4 k-points) to 1.8 min (48 atoms, 3 k-points) on 16 vCPUs (AMD EPYC), summing to 3.0 min.", "Together these used 4.8 vCPU-hours.", "These runs were for 3 cuts of its faces together."]}}